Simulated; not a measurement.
{"formula": "Eu2Os3B5", "space_group": "C2", "property": "magnetic ground state among collinear orders", "method": {"name": "r²SCAN", "program": "dft", "known_error": "On compounds whose moments are Eu's in our tests, it told rightly whether a magnet has a net moment or is an antiferromagnet in 40 of 65, gave a net moment to 25 of the 51 antiferromagnets, and gave moments to all 6 that have no magnetic order. Its competing phases and elements may have used one too. Put on one zero, their energies agreed within 0.13 meV per atom in nine of ten, but about one magnetic run in fifty ended in another state."}, "notes": ["The moments are spins alone, and a site's is that within a sphere whose radius is about 0.4 of its atom's shortest bond.", "A label such as Os1 counts that element's sites, in the structure's order.", "The values with spin–orbit coupling rest on a further run, with no atom moved and the spins started along c. All the others leave it out.", "r²SCAN puts Eu's filled 4f levels too high, which narrows the gap of a compound of divalent Eu or closes it, and its volume can be 5% too small. It also binds trivalent Eu too weakly, by about 0.6 eV for each Eu atom beyond its usual error, in our test against measurement.", "r²SCAN can choose the wrong magnetic order in a metal."], "caution": "Some of these results are doubtful; see the notes after them.", "structure": {"cell": {"a": 10.685, "b": 4.059, "c": 8.054, "beta": 125.23}, "sites": [["Eu", "4c", 0.165, 0, 0.7648], ["Os", "2a", 0, 0.2157, 0], ["Os", "4c", 0.1326, 0.4848, 0.4042], ["B", "2b", 0, 0.4946, 0.5], ["B", "4c", 0.0259, 0.7223, 0.12], ["B", "4c", 0.1456, 0.0011, 0.3129]], "relaxed_in": "r²SCAN", "starting_structure": "a measured one from the Crystallography Open Database"}, "values": {"magnetic_order": "antiferromagnetic", "kind_of_order_is_decided_in_this_method": true, "net_moment_μB_per_formula_unit": 0.0, "site_moments_μB": {"Eu": [6.61, -6.61], "Os1": [0.06, -0.06]}, "with_spin_orbit": {"sizes_of_spin_moments_μB": {"Eu": 6.57}}, "without_it_on_the_same_k_points": {"sizes_of_spin_moments_μB": {"Eu": 6.61}}, "list_of_orders": [{"order": "the ground state's order (spins opposed in all of the Eu–Eu pairs at 3.64 Å, none at 3.72 Å and none at 5.71 Å)", "energy_meV_per_magnetic_atom": -5.3}, {"order": "parallel spins", "energy_meV_per_magnetic_atom": 0}, {"order": "spins opposed in none of the Eu–Eu pairs at 3.64 Å, none at 3.72 Å and all at 5.71 Å", "energy_meV_per_magnetic_atom": 4.1}, {"order": "spins opposed in all of the Eu–Eu pairs at 3.64 Å, none at 3.72 Å and all at 5.71 Å", "energy_meV_per_magnetic_atom": 8.3}]}, "ground_state": {"method": "r²SCAN", "program": "dft", "energy_above_hull_meV_per_atom": 0}, "notes_on_the_results": {"notes": ["By their coarse meshes of k-points, the list's energies can be several meV off.", "Spins are opposed in all of the Eu–Eu pairs at 3.64 Å and in none at 3.72 Å. The spins form (001) layers 3.1 to 3.5 Å apart, two up and two down.", "This is the lowest state found from 11 collinear starts. The list's distances and energies, per Eu, are from rougher runs with fewer k-points, on the structure relaxed from parallel spins. With the full k-points, and relaxed only where that promised a gain, this state lies 4.6 meV per Eu below parallel spins. Relaxing this order promised next to no gain, so its structure is the one to which the parallel start relaxed. The list leaves out further states, from +8.3 up.", "Spin–orbit coupling takes the ground state's density of states at the Fermi level from 0.57 to 0.70 per eV per atom."]}}